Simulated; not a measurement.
{"formula": "Sn3As2Te2S4", "space_group": "R-3m", "property": "Seebeck coefficient against doping and temperature", "of": {"carriers": "electrons"}, "method": {"name": "Boltzmann equation at a constant relaxation time, on r²SCAN's bands with spin–orbit coupling and without rVV10", "program": "The DFT code and BoltzTraP2 26.3.1", "known_error": "In our tests on six undoped semimetals at 300 K, it had the wrong sign in four, and missed the measured coefficients by 9 to 177 μV/K. In later tests with the DFT code on ScAs and WSi₂, whose bands overlap by over 1 eV, it had the right signs, and missed their small coefficients by up to 7 μV/K. In our tests on 18 doped crystals with gaps under 1 eV in r²SCAN, it missed 76 measured coefficients by 24 μV/K in the median, and nine in ten by under 100. Our checks add no k-points between the lines that a note describes, so a value can occasionally be off by several times what they show, above all where many bands cross near an edge, as in a supercell."}, "notes": ["Each mass is that of one parabolic band with as many electrons and the same conductivity or Seebeck coefficient. Those are of the electrons alone, and count the undoped crystal's own among them.", "The values without an axis are for grains of all orientations side by side.", "While one sign of carrier conducts, the coefficient depends on how the relaxation time changes with energy, and not on its length. The second set of values has scattering in proportion to the density of states, which in doped crystals missed measurements by more, nearly always falling short, and sometimes had the wrong sign.", "Doping only moves the Fermi level in the static crystal's bands, which is crude at 10²¹ per cm³. Phonon drag and polarons are left out, and whether the crystal can be so doped or so heated isn't calculated.", "The remaining notes are on the crystal's structure and ground state.", "The ground state's two gaps alone don't show whether spin–orbit coupling has inverted the bands."], "caution": "Some of these results are doubtful; see the notes after them.", "values": {"net_doping_per_cm3": [1e+18, 1e+19, 1e+20, 1e+21], "seebeck_coefficient_microvolt_per_K": {"300 K": [2, -151, -67, -44], "600 K": [89, -4, -139, -80], "900 K": [59, 33, -138, -109]}, "seebeck_coefficient_with_scattering_by_density_of_states_microvolt_per_K": {"300 K": [-143, -62, -33, 1], "600 K": [-62, -74, -54, 7], "900 K": [-43, -49, -63, -1]}, "seebeck_coefficient_by_axis_microvolt_per_K": {"a": {"300 K": [23, -168, -74, -39], "600 K": [72, -24, -138, -73], "900 K": [45, 19, -136, -102]}, "c": {"300 K": [-51, -109, -3, -57], "600 K": [150, 69, -146, -98], "900 K": [111, 86, -145, -127]}}, "conductivity_over_relaxation_time_1e18_per_ohm_m_s": {"300 K": [0.27, 0.91, 6.2, 53], "600 K": [1.9, 1.9, 6.0, 49], "900 K": [5.0, 5.0, 6.9, 44]}, "conductivity_over_relaxation_time_by_axis_1e18_per_ohm_m_s": {"a": {"300 K": [0.29, 0.98, 8.3, 58], "600 K": [2.2, 2.2, 7.9, 54], "900 K": [5.9, 5.9, 8.5, 49]}, "c": {"300 K": [0.23, 0.79, 1.9, 45], "600 K": [1.3, 1.2, 2.4, 41], "900 K": [3.3, 3.2, 3.7, 35]}}, "undoped_seebeck_coefficient_microvolt_per_K": {"300 K": 134, "600 K": 99, "900 K": 62}, "undoped_seebeck_coefficient_with_scattering_by_density_of_states_microvolt_per_K": {"300 K": -132, "600 K": -60, "900 K": -42}, "undoped_seebeck_coefficient_by_axis_microvolt_per_K": {"a": {"300 K": 160, "600 K": 82, "900 K": 48}, "c": {"300 K": 61, "600 K": 158, "900 K": 114}}, "undoped_conductivity_over_relaxation_time_1e18_per_ohm_m_s": {"300 K": 0.27, "600 K": 1.9, "900 K": 5.1}, "undoped_conductivity_over_relaxation_time_by_axis_1e18_per_ohm_m_s": {"a": {"300 K": 0.3, "600 K": 2.2, "900 K": 5.9}, "c": {"300 K": 0.21, "600 K": 1.3, "900 K": 3.3}}, "undoped_carriers_of_each_sign_per_cm3": {"300 K": 1.1e+18, "600 K": 1.1e+19, "900 K": 3.8e+19}, "fermi_level_above_the_conduction_band_bottom_eV": {"300 K": [-0.01, 0.06, 0.19, 0.47], "600 K": [0.01, 0.03, 0.16, 0.45], "900 K": [0.03, 0.04, 0.13, 0.42]}, "conductivity_mass_in_electron_masses": {"300 K": [0.27, 0.31, 0.46, 0.53], "600 K": [0.39, 0.4, 0.47, 0.57], "900 K": [0.47, 0.48, 0.51, 0.64]}, "seebeck_mass_in_electron_masses": {"300 K": [0.25, 0.31, 0.49, 1.5], "600 K": [0.45, 0.46, 0.63, 1.4], "900 K": [0.69, 0.7, 0.81, 1.3]}, "highest_power_factor_over_relaxation_time_1e10_W_per_m_K2_s": {"300 K": 10, "600 K": 32, "900 K": 53}, "doping_at_that_power_factor_per_cm3": {"300 K": 8e+20, "600 K": 8e+20, "900 K": 9e+20}, "seebeck_coefficient_at_that_power_factor_microvolt_per_K": {"300 K": -49, "600 K": -87, "900 K": -116}, "with_a_coefficient_of_at_least_100_microvolt_per_K": {"highest_power_factor_over_relaxation_time_1e10_W_per_m_K2_s": {"300 K": 3.3, "600 K": 31}, "doping_at_that_power_factor_per_cm3": {"300 K": 4e+19, "600 K": 6e+20}, "seebeck_coefficient_at_that_power_factor_microvolt_per_K": {"300 K": -100, "600 K": -100}}, "gap_of_these_bands_eV": 0.1}, "structure": {"cell": {"a": 3.999, "c": 59.01}, "sites": [["Sn", "3a", 0, 0, 0], ["Sn", "6c", 0, 0, 0.2751], ["As", "6c", 0, 0, 0.4461], ["Te", "6c", 0, 0, 0.1939], ["S", "6c", 0, 0, 0.0856], ["S", "6c", 0, 0, 0.3622]], "relaxed_in": "r²SCAN+rVV10", "starting_structure": "a calculated one, made by putting other elements into a structure from the Materials Project or the Crystallography Open Database and relaxing it with the learned potential PET-OMat"}, "ground_state": {"method": "r²SCAN+rVV10", "program": "dft", "energy_above_hull_meV_per_atom": 87, "magnetic_order": "none"}, "notes_on_the_results": {"notes": ["The undoped crystal's own electrons and holes change the coefficient by 10 μV/K or more up to 10¹⁸ per cm³ at 300 K, up to 10¹⁹ at 600 K and up to 10²⁰ at 900 K, and the second set's often at heavier doping and lower temperature too. Those values, of which some even have their sign reversed, hang on the gap, and on giving electrons and holes the same relaxation time. r²SCAN usually makes a gap too narrow. HSE06 gives these bands a gap of 0.18 eV.", "The bands have a gap of 0.10 eV, against a gap of 0.14 eV without spin–orbit coupling. A narrow gap or an overlap can change much with the method, and these results with it.", "The sums count the calculated bands' states within 1.2 eV of the band edges, with BoltzTraP2's limit on the Fermi function's argument (fd._FD_XMAX) set to 60. For the second set, our script finds the mean squared velocity at each energy in bins of 0.005 meV, on up to eight randomly shifted k-meshes.", "BoltzTraP2 interpolated the bands from 2,090 k-points that symmetry leaves distinct, and misses further points near the edges by about 1 meV. The crystal's lattice planes lie up to 19.7 Å apart, so each k-point near a band edge was put on a line of 16 across the zone, at right angles to those planes. As a check, the sums were repeated with lines of half as many, and with a Fourier series that is smoother from one line to the next, and on a coarser mesh of the interpolated bands, each time with other random shifts. That changes the given tables of Seebeck coefficients and conductivities by 3% or less, with a coefficient's size taken as at least 86 μV/K and at most 500.", "The undoped values hang on the gap, and the coefficient above all on the assumption that electrons and holes have the same relaxation time. At 300, 600 and 900 K the two sets disagree even in its sign, so the bands alone don't settle it.", "The highest power factor is sought among the dopings of 10¹⁷ to 10²¹ per cm³ that give the coefficient the carriers' own sign, and leave the Fermi level within 0.5 eV of the gap. At 300 and 600 K its coefficient is under 100 μV/K in size, so the carriers' own conduction of heat would leave a poor thermoelectric.", "The remaining notes are on the crystal's structure and ground state.", "In r²SCAN+rVV10, a gap as narrow as this crystal's is often half the real one, or less."]}, "run_times": {"this_property": ["r²SCAN single point, 2 runs (11 atoms): 7 s (49 k-points) and 14 s (196 k-points) on 4 vCPUs (AMD EPYC).", "r²SCAN single point with band energies (11 atoms, 100 k-points, bands at 64 k-points): 9 s on 16 vCPUs (AMD EPYC).", "r²SCAN single point with band energies, 5 runs (11 atoms, 100 k-points): from 10 s (bands at 38 k-points) to 16 s (bands at 29 k-points) on 4 vCPUs (AMD EPYC), summing to 66 s.", "r²SCAN+SOC single point with band energies, 4 runs (11 atoms, 100 k-points): from 15 s (bands at 24 k-points) to 34 s (bands at 164 k-points) on 16 vCPUs, summing to 95 s.", "r²SCAN+SOC single point with band energies, 8 runs (11 atoms, 100 k-points): from 48 s to 3.7 min (both of those: bands at 220 k-points) on 16 vCPUs (Intel Xeon), summing to 13 min.", "BoltzTraP2, band interpolation and Boltzmann transport, 4 runs (11 atoms, 10 bands): from 66 s (1,054 irreducible k-points) to 1.8 min (2,090 irreducible k-points) on 4 vCPUs (Intel Xeon), summing to 6.1 min.", "Together these used 4.4 vCPU-hours."]}}